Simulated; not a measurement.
{"formula": "Ca2Mn2C2N", "space_group": "C2/m", "property": "band gap", "method": {"name": "HSE06, without phonons or spin–orbit coupling", "program": "dft", "known_error": "In our tests HSE06 left no gap in two magnets that are measured to have one of about 1 eV or more."}, "notes": ["The calculation keeps the crystal's symmetry, so it could miss a gap that needs orbitals or charges to order, or atoms to pair.", "The remaining notes are on the crystal's structure and ground state.", "r²SCAN can give a metal moments that are too large, or that the real one lacks, and can choose the wrong order."], "structure": {"cell": {"a": 10.396, "b": 3.359, "c": 6.237, "beta": 123.46}, "sites": [["Ca", "4i", 0.4338, 0, 0.6759], ["Mn", "4i", 0.1988, 0, 0.0822], ["C", "4i", 0.2024, 0, 0.7629], ["N", "2a", 0, 0, 0]], "relaxed_in": "r²SCAN", "starting_structure": "a calculated one from the Alexandria database"}, "values": {"band_gap_eV": 0.0}, "ground_state": {"method": "r²SCAN", "program": "dft", "energy_above_hull_meV_per_atom": 63, "band_gap_eV": 0.0, "magnetic_order": "antiferromagnetic"}, "run_times": {"this_property": ["HSE06 single point with band energies (14 atoms, 108 k-points, bands at 12 k-points, spin-polarised): 56 s on 16 vCPUs (AMD EPYC).", "PBEsol+U single point, 2 runs (14 atoms, 25 k-points, spin-polarised): 7 to 8 s each on 4 vCPUs (AMD EPYC).", "PBEsol+U search for the lowest filling of the orbitals (14 atoms, 25 k-points, spin-polarised, light settings): 44 s on 4 vCPUs (AMD EPYC).", "HSE06 single point (14 atoms, 108 k-points, spin-polarised): 40 s on 16 vCPUs (AMD EPYC).", "Together these used 30 vCPU-minutes."]}}